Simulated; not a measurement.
{"formula": "KBrF2", "space_group": "R-3m", "property": "band gap", "method": {"name": "HSE06, without phonons or spin–orbit coupling, but for the values that name the coupling", "program": "dft"}, "notes": ["The change that spin–orbit coupling makes to the gap is from HSE06 made self-consistent with it.", "Coordinates of k are in the reciprocal axes of the conventional cell."], "values": {"band_gap_eV": 4.31, "gap_type": "indirect", "valence_top_at": "Γ", "conduction_bottom_at": "zone-boundary point k = (0, 0, 1.5)", "least_direct_gap_eV": 4.4, "least_direct_gap_at": "zone-boundary point k = (0, 0, 1.5)", "band_gap_with_spin_orbit_eV": 4.16, "least_direct_gap_with_spin_orbit_eV": 4.24}, "structure": {"cell": {"a": 4.322, "c": 17.709}, "sites": [["K", "3a", 0, 0, 0], ["Br", "3b", 0, 0, 0.5], ["F", "6c", 0, 0, 0.3882]], "relaxed_in": "r²SCAN", "starting_structure": "a calculated one from the Open Quantum Materials Database"}, "ground_state": {"method": "r²SCAN", "program": "dft", "energy_above_hull_meV_per_atom": 0, "band_gap_eV": 3.11, "magnetic_order": "none"}, "notes_on_the_results": {"on_the_method": {"known_error": "In our tests on ten ionic halides to which it gave 4 to 6 eV, HSE06 was 1.1 to 2.6 eV narrower than the measured band gap."}}, "run_times": {"this_property": ["HSE06 single point with band energies (4 atoms, 108 k-points, bands at 2 k-points): 9 s on 16 vCPUs (AMD EPYC).", "r²SCAN+SOC single point with band energies (4 atoms, 108 k-points, with a search for the band edges over many further k-points): 6 s on 16 vCPUs (AMD EPYC).", "HSE06+SOC single point with band energies (4 atoms, 108 k-points, bands at 1 k-point): 35 s on 16 vCPUs (AMD EPYC).", "Together these used 13 vCPU-minutes."]}}